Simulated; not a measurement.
{"formula": "K2MgH4", "space_group": "I4/mmm", "property": "refractive index and optical absorption", "method": {"name": "r²SCAN by independent particles, moved to HSE06's gap, without excitons, local fields, phonons or spin–orbit coupling", "program": "dft", "known_error": "In our tests on 54 crystals with direct gaps over 1.2 eV, it missed the refractive index measured below the gap by 3% on average, while Abbe numbers were about a quarter too high, and absorption near the edge was often only half the measured."}, "notes": ["Coordinates of k are in the reciprocal axes of the conventional cell.", "The remaining notes are on the crystal's structure and ground state.", "The gap in r²SCAN is typically 20 to 30% too narrow, by our tests."], "values": {"refractive_index_at_long_wavelengths": 1.7, "electronic_permittivity": 2.87, "refractive_index_at_589_nm": 1.74, "birefringence_at_long_wavelengths": 0.002, "birefringence_at_589_nm": 0.001, "abbe_number": 23, "onset_of_direct_absorption_at_1_per_μm_eV": 4.93, "onset_above_band_gap_eV": 0.42, "onset_of_direct_absorption_at_10_per_μm_eV": 5.27, "direct_absorption_at_589_nm_per_μm": 0, "efficiency_of_an_ideal_solar_cell_0.5_μm_thick_by_direct_absorption_percent": 0.0}, "structure": {"cell": {"a": 4.009, "c": 13.529}, "sites": [["K", "4e", 0, 0, 0.3558], ["Mg", "2a", 0, 0, 0], ["H", "4c", 0, 0.5, 0], ["H", "4e", 0, 0, 0.1479]], "relaxed_in": "r²SCAN", "starting_structure": "a measured one, of the deuterated compound, from the Crystallography Open Database"}, "ground_state": {"method": "r²SCAN", "program": "dft", "energy_above_hull_meV_per_atom": 0, "magnetic_order": "none"}, "notes_on_the_results": {"notes": ["Every transition is moved up by 0.54 eV, which makes the least direct gap 4.92 eV, as in HSE06. The band gap in HSE06 is 4.51 eV, and without phonons nothing is absorbed between the two.", "The transition across r²SCAN's least direct gap, at a point near k = (0.5, 0, 0), is weak: its Kane energy 2|p|²/m is 0.89 eV, as a mean over polarisations (0.00 across c and 2.7 along c). The first transition at that point whose mean Kane energy is 1 eV or more lies 0.95 eV higher.", "Some polarisation reaches 1 per μm at 4.92 eV, and at 5.10 eV all of them do, a spread of 0.18 eV. By axis, it is first reached at 5.10 eV across c and 4.92 eV along c.", "Up to 12 eV, the mean ε₂, smoothed, has peaks of 4.7 at 6.1 eV and 5.3 at 7.5 eV.", "The onsets share the error of HSE06's gap. In our tests on crystals other than halides to which it gave 4 to 6 eV, HSE06 missed 14 measured band gaps by 0.4 eV on average, nearly always too narrow, and 28 edges of absorption by as much, either way."]}, "run_times": {"this_property": ["HSE06 single point with band energies (7 atoms, 75 k-points, bands at 7 k-points): 7 s on 16 vCPUs (AMD EPYC).", "r²SCAN single point with independent-particle optics, 2 runs (7 atoms, 147 k-points): 3 s (1 k-point for the optics, 14 empty bands) and 7 s (24 empty bands) on 4 vCPUs (AMD EPYC).", "Together these used 2.5 vCPU-minutes."]}}